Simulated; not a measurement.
{"formula": "Ca2MgAu3Ga4", "space_group": "P-4m2", "property": "plasma frequency and Fermi velocity", "method": {"name": "r²SCAN", "program": "The DFT code and BoltzTraP2 26.3.1", "known_error": "In our tests on 28 metals, its plasma frequencies missed the measured ones by 13% in the median and were mostly too high, most of all in the magnets Fe and FeSn, at 1.7 and 2.6 times the measured."}, "notes": ["BoltzTraP2 interpolated the bands from 654 irreducible k-points. The sums over the Fermi surface are at 300 K, without spin–orbit coupling. The plasma frequency is Drude's, unscreened. All electrons are taken to have one mean free path λ, which isn't calculated. Correlations that make electrons heavier are left out."], "structure": {"cell": {"a": 4.199, "c": 11.558}, "sites": [["Ca", "2g", 0, 0.5, 0.2561], ["Mg", "1a", 0, 0, 0], ["Au", "1b", 0.5, 0.5, 0], ["Au", "2g", 0, 0.5, 0.6358], ["Ga", "1c", 0.5, 0.5, 0.5], ["Ga", "1d", 0, 0, 0.5], ["Ga", "2g", 0, 0.5, 0.8535]], "relaxed_in": "r²SCAN", "starting_structure": "a calculated one from the Alexandria database"}, "values": {"plasma_frequency_eV": 5.92, "rms_fermi_velocity_1e5_m_per_s": 7.89, "resistivity_times_mean_free_path_1e-16_ohm_m2": 11.3, "lowest_plasma_frequency_eV": 5.36, "highest_plasma_frequency_eV": 6.18, "resistivity_times_mean_free_path_along_best_axis_1e-16_ohm_m2": 10.1, "resistivity_times_mean_free_path_along_worst_axis_1e-16_ohm_m2": 15.0}, "ground_state": {"method": "r²SCAN", "program": "dft", "energy_above_hull_meV_per_atom": 66, "magnetic_order": "none"}, "notes_on_the_results": {"notes": ["The plasma frequency is 6.18 eV in the ab plane and 5.36 along c, with a root mean square of 5.92. On their own k-mesh, these sums have 0.44 states per eV and atom at the Fermi level.", "The resistivity times λ is 10.1 × 10⁻¹⁶ Ω m² in the ab plane and 15.0 along c, with a harmonic mean of 11.3."]}, "run_times": {"this_property": ["r²SCAN single point with band energies (10 atoms, 256 k-points, bands at 50 k-points): 33 s on 4 vCPUs (AMD EPYC).", "r²SCAN single point with band energies, 6 runs (10 atoms, 256 k-points): from 15 s (bands at 105 k-points) to 39 s (bands at 320 k-points) on 16 vCPUs (AMD EPYC), summing to 2.6 min.", "BoltzTraP2, band interpolation and Boltzmann transport, 4 runs (10 atoms, 9 bands): from 9 s (270 irreducible k-points) to 13 s (654 irreducible k-points) on 4 vCPUs (AMD EPYC), summing to 44 s.", "Together these used 46 vCPU-minutes."]}}